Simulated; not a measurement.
{"material": "amorphous Sb₂₂Te₄₀Se₃₈", "nominal_atomic_percent": {"Sb": 22.0, "Se": 38.0, "Te": 40.0}, "how_its_cells_were_made": "A learned potential (a NEP) cooled 6 melts of about 100 atoms (starting temperature 1200 K) at 0.7 K/ps, under 0.3 GPa, and another, PET-MAD, annealed them. VASP, in r²SCAN+rVV10 without spin, then relaxed each glass's atoms and volume at 0 K. The melts were cooled under a load, which was chosen to bring six trial glasses near their measured densities. So fast a quench leaves more disorder than a real glass has, and the composition may really crystallise or unmix.", "cell": "Number 5 of 6. One cell's values scatter about the glass's.", "atoms_in_the_cell": {"Sb": 22, "Se": 38, "Te": 40}, "structure": {"method": "A learned potential's quench, last relaxed in r²SCAN+rVV10 by our DFT code.", "cubic_cell_side_angstrom": 14.869, "positions_angstrom": {"Sb": [[14.69, 5.29, 5.61], [9.83, 7.5, 9.7], [3.33, 13.04, 9.65], [13.44, 0.3, 9.48], [1.99, 9.72, 12.62], [5.69, 1.54, 9.05], [11.85, 10.43, 12.49], [7.63, 11.92, 2.65], [0.89, 12.95, 3.17], [3.14, 0.88, 12.62], [6.41, 8.76, 5.42], [1.12, 4.24, 13.31], [8.59, 2.92, 3.42], [11.24, 11.56, 8.7], [3.72, 2.92, 5.61], [2.49, 1.24, 2.23], [7.57, 0.97, 12.97], [7.46, 12.55, 9.35], [9.81, 1.1, 9.05], [3.7, 9.26, 8.38], [14.52, 4.03, 2.05], [12.84, 1.91, 14.03]], "Se": [[14.58, 13.8, 5.35], [8.41, 8.31, 2.62], [7.46, 11.29, 12.72], [11.74, 9.29, 7.35], [1.94, 13.55, 11.77], [1.3, 12.04, 8.35], [11.75, 1.96, 10.59], [0.48, 3.08, 4.41], [3.71, 6.78, 6.07], [13.47, 4.49, 13.92], [10.16, 2.95, 5.46], [6.5, 14.3, 7.69], [3.27, 13.85, 3.61], [4.63, 2.49, 3.13], [12.43, 5.27, 8.06], [3.02, 14.65, 0.11], [0.86, 6.91, 3.84], [5.76, 2.37, 14.34], [9.23, 13.99, 10.66], [13.82, 1.58, 1.56], [9.93, 10.38, 10.71], [3.09, 1.39, 8.72], [8.98, 11.59, 7.43], [14.61, 2.08, 7.91], [8.86, 7.89, 5.8], [3.69, 7.61, 0.66], [1.35, 10.45, 3.88], [8.1, 2.73, 11.21], [4.25, 10.66, 10.53], [6.1, 2.87, 6.83], [2.06, 3.9, 0.91], [6.25, 9.22, 7.98], [11.68, 14.66, 7.65], [5.68, 14.38, 11.74], [7.0, 4.91, 4.06], [10.76, 13.97, 1.21], [3.1, 6.14, 3.91], [0.61, 1.85, 12.46]], "Te": [[11.83, 7.32, 11.74], [6.18, 11.62, 5.1], [5.53, 10.54, 1.28], [7.59, 7.05, 11.42], [0.99, 6.99, 11.04], [0.15, 7.76, 13.63], [1.9, 5.5, 7.64], [5.14, 4.67, 13.34], [3.02, 0.28, 6.32], [11.94, 13.37, 12.17], [11.1, 0.49, 3.34], [7.57, 8.77, 0.14], [14.13, 13.34, 13.9], [11.35, 5.19, 4.74], [13.87, 8.25, 9.42], [0.24, 9.74, 1.56], [5.86, 6.45, 1.24], [2.16, 11.22, 0.22], [9.24, 11.19, 14.58], [6.96, 0.65, 4.32], [11.09, 5.49, 1.84], [10.18, 2.75, 0.14], [9.19, 4.54, 13.1], [7.61, 5.73, 6.39], [4.16, 4.23, 10.74], [13.98, 10.77, 10.58], [10.33, 7.1, 14.2], [4.29, 8.11, 13.07], [6.65, 14.41, 1.72], [13.84, 9.89, 5.92], [12.64, 12.2, 4.96], [10.46, 9.8, 2.89], [10.22, 4.7, 9.16], [5.66, 6.34, 9.53], [14.42, 4.12, 9.37], [12.4, 7.75, 3.0], [3.11, 11.43, 6.56], [5.53, 12.56, 13.86], [9.31, 14.09, 5.05], [12.7, 12.25, 1.14]]}}, "density": {"method": "The volume that VASP's r²SCAN+rVV10 gave after the learned potential's quench.", "known_error": "It was about 4% under the measured density in 32 chalcogenide glasses and films.", "g_per_cm3": 5.45}, "thermal_conductivity": {"method": "Calculated by the harmonic theory of Allen and Feldman, in r²SCAN+rVV10 without spin, by our plane-wave PAW DFT code. That relaxed the cell's atoms again at its volume, to 0.003 eV/Å, and found its force constants by perturbation theory, at 300 eV and Γ. They were interpolated to 4×4×4 wavevectors, with the long-ranged forces of the Born charges. A mode's diffusivity sums its couplings to the others by the heat flux, and we gave that sum's delta function a Gaussian's standard deviation of 0.28 meV, which is four spacings of the lower half of the modes. The modes have Bose–Einstein statistics, and the structure is frozen at every temperature. Anharmonicity, the long free paths of sound waves, any electrons' heat and a film's interfaces are left out.", "known_error": "It usually reads low, and it failed its check on changes. For about 35 chalcogenide glasses and films at room temperature, it gave a median of about 0.75 of the measured value, and 0.6 to 1.15 for eight in ten. Most bulk selenides read about 0.7, as did Ge₂Sb₂Te₅, the best-measured film, while one laboratory's films and two Te-rich glasses mostly read high. It followed the changes among bulk Ge–Ga–Se glasses, but among like tellurides it did worse than assuming none. Other temperatures are unchecked, and many such glasses soften or crystallise below 600 K.", "at_300_k_w_per_m_k": 0.149, "along_x_y_and_z_at_300_k_w_per_m_k": [0.146, 0.156, 0.145], "by_temperature_w_per_m_k": {"100 K": 0.139, "150 K": 0.145, "200 K": 0.147, "250 K": 0.148, "300 K": 0.149, "400 K": 0.15, "500 K": 0.15, "600 K": 0.15}}, "dielectric_response": {"method": "Perturbation theory in r²SCAN+rVV10 by our DFT code, on one shifted k-point, with the ions' part from the harmonic modes at Γ. One soft mode can dominate that part in a cell.", "known_error": "These weren't checked against measurements, and defect levels in a quenched cell's gap can inflate them. In 99 chalcogenide cells the electronic constant was a median 6% above that of a method in VASP, and the static one 9%. In this cell, the program warned that the k-points may be too few for this response.", "electronic_dielectric_constant": 14.4, "static_dielectric_constant": 28.7, "mean_born_charges_e": {"Sb": 3.16, "Se": -1.73, "Te": -0.09}}, "run_times": ["r²SCAN+rVV10 relaxation, perturbation theory with a field and Allen–Feldman sums in our DFT code (100 atoms): 3,065 s on 16 vCPUs (AMD EPYC)."]}